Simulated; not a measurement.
{"material": "perovskite SrZrO₃ with 1 In for Zr and 1 Ta for Zr in 8 formula units, in the lowest arrangement found, stress-free", "wanted": "its permittivity, soft modes and gap, as a capacitor's dielectric", "series": ["perovskite SrMO₃ with 1 In for M and 1 Ta for M in 8 formula units, in the lowest arrangement found, stress-free: M changes", "perovskite SrZrO₃ with 1 M for Zr and 1 Ta for Zr in 8 formula units, in the lowest arrangement found, stress-free: M changes", "perovskite AZrO₃ with 1 In for Zr and 1 Ta for Zr in 8 formula units, in the lowest arrangement found, stress-free: A changes", "perovskite SrZrO₃ with 1 In for Zr and 1 M for Zr in 8 formula units, in the lowest arrangement found, stress-free: M changes", "perovskite SrZrO₃ with 1 In for Zr in 8 formula units, made neutral, in the lowest arrangement found, stress-free: what makes it neutral changes"], "method": "Plane-wave PAW DFT in VASP 6.6.1 (a patched build, r10 and r13), at 0 K and without spin, in a neutral periodic cell, Sr₈Zr₆InTaO₂₄. It has a cutoff of 600 eV, mostly the GW potentials, a correction for Pulay stress, and 8 k-points, moved a quarter of a step off Γ. The learned potential PET-MAD relaxed all 3 distinct arrangements of the added and missing atoms. It then searched for distortions from 40 shaken starts, and PBEsol relaxed its lowest 3 minima and went on from the lowest. As the cell repeats, its added Ta and In atoms form endless rows of sites under 4 Å apart. Each functional relaxed the atoms and the lattice itself, and went on downhill wherever a vibration at Γ was unstable, alone or with a strain, whose stiffness was taken from the learned potential. So only distortions with this cell's period were tried. Force constants are by central differences: along all 117 directions in PBEsol, and along the soft and polar ones (21 in r²SCAN+rVV10 and 22 in the LDA) in the others, with PBEsol's between the rest. Optical permittivities and Born charges are by perturbation theory, which VASP doesn't have for meta-GGAs. So each permittivity that is labelled r²SCAN+rVV10 has that functional's structure and forces, but PBEsol's optical part and Born charges on that structure. For fields of 1 MV/cm, the atoms are relaxed at fixed strain under the field's forces on their zero-field Born charges, with the symmetry that the field leaves. Gaps are on a finer mesh through Γ. A hybrid's is for the r²SCAN+rVV10 structure, as PBEsol's gap there plus the hybrid's change from it on a coarse mesh. The dielectric-dependent hybrid is PBE0 with its share of exact exchange set to 1 over PBEsol's mean optical permittivity there. In the LDA the force constants and the relaxations in a field have a real-space grid twice as fine as the structure's, since the force on Zr is sensitive to it.", "definitions": "Permittivities are relative and at fixed strain, for one domain with classical ions at 0 K, and have no part from moving walls, hopping defects or carriers. a, b and c are the conventional axes of the ideal perovskite structure, as this cell deforms them. Where it shears them, values along a, b and c are along the three perpendicular directions that lie nearest to them. A mean is a third of the trace. A numerical range is for every force constant being 0.1 eV/Å² stiffer or softer, and a permittivity is given as over a value where a direction that carries a dipole is too flat to resolve. The permittivity between two fields is the change in electric displacement over the change in field, each applied to the relaxed cell. An axis's soft mode is the lowest transverse vibration that gives at least a tenth of the ions' permittivity along it, or else the one that gives most. Where several give about a tenth, a slight change in the forces can change which that is. A negative frequency is an imaginary one. A polar distortion is one that allows a polarisation which the ions on their ideal sites wouldn't, and may be only a dopant's off-centring. Shifts are from the nearest ideal sites, less the anions' mean shift. Their polarisation has no part from the electrons, and includes that of the atoms that move around a dopant or vacancy, which isn't ferroelectricity. Space groups hold within 0.012 Å, and coordinations are Hoppe's effective ones. A cell's framework is the bonds of the cations on Zr's sites, up to 1.3 times each one's mean length. The cell counts as its phase while it keeps most of the ideal framework's bonds, gains few others, and keeps roughly its shape, so it may be tilted, distorted, or rebuilt around a dopant.", "known_errors": ["Against measurements, where the first method is judged by marks that were set beforehand. In these checks alone, a cell with any polar distortion counts as having a 1/ε of 0, since none of the measured crystals is ferroelectric.", "1/ε of zirconates, hafnates, scandates and like perovskites at room temperature, in r²SCAN+rVV10, PBEsol and the LDA: 22 values are off by a mean 10%, 13% and 11%, or with signs −2.5%, −8% and −2.3% (mark 20%). That passes.", "1/ε between undoped oxides or their axes, in r²SCAN+rVV10, PBEsol and the LDA: 20 changes are off by 23%, 24% and 26% of their mean size (mark 50%); the sign is right in 20, 20 and 20 of 20 (mark 80%). That passes. Scored again afterwards, with each polar cell's own permittivity: 20 changes are off by 24%, 26% and 26% of their mean size; the sign is right in 20, 19 and 20 of 20.", "1/ε with doping or alloying, in rutile, perovskites and MgO, where Al in rutile has only a sign, in r²SCAN+rVV10, PBEsol and the LDA: 7 changes are off by 132%, 122% and 136% of their mean size (mark 50%); the sign is right in 8, 5 and 7 of 10 (mark 80%). That misses. Scored again afterwards, with each polar cell's own permittivity: 7 changes are off by 62%, 72% and 63% of their mean size; the sign is right in 8, 6 and 7 of 10.", "The permittivity in a field has no check against measurements for such oxides.", "Undoped oxides' soft modes at room temperature, in r²SCAN+rVV10, PBEsol and the LDA: 11 values are off by a mean 17%, 27% and 15%, or with signs −14%, −27% and −9% (mark 15%). That misses.", "Undoped oxides' lattice constants at room temperature, in r²SCAN+rVV10, PBEsol and the LDA: 12 values are off by a mean 0.2%, 0.3% and 1.2%, or with signs −0.2%, −0.3% and −1.2% (mark 0.5%). That passes.", "Undoped oxides' optical permittivity, which for the first method is PBEsol's on its structure, in r²SCAN+rVV10, PBEsol and the LDA: 7 values are off by a mean 15%, 16% and 15%, or with signs 15%, 16% and 15% (mark 10%). That misses.", "Undoped oxides' gaps, mostly optical ones, in HSE06, the dielectric-dependent hybrid, r²SCAN+rVV10, PBEsol and the LDA: 18 values are off by a mean 8%, 6%, 29%, 42% and 40%, or with signs −2.6%, 3.0%, −29%, −42% and −40% (mark 10%); 11 changes are off by 38%, 20%, 38%, 48% and 43% of their mean size (mark 50%); the sign is right in 10, 11, 10, 9 and 10 of 11 (mark 80%). That passes.", "A ferroelectric cell's permittivity is that of one frozen domain. So a dopant or strain that makes it more polar can lower it here, and yet raise it at room temperature, by bringing the Curie point nearer. No such permittivity has a check against measurements.", "A finer k-mesh moved a soft mode's force constant by up to 0.1 eV/Å² in rutile, anatase and SrTiO₃, which is about 3% of a permittivity of 100, and 30% of one of 1,000. Equivalent axes can differ by as much. Four cases were repeated whole on finer meshes, which moved their gaps by under 1%.", "In the first 63 repeats in Quantum ESPRESSO, with other potentials, PBEsol's 1/ε differed by a median 3%. Soft crystals differed more: KTaO₃'s permittivity was about 330 here and 2,500 there, and BaO's 109 and 75.", "A doped cell is one arrangement, and not an average over them. So the arrangement, and the cell's shape, can decide the sign of a change, and of a trend with the share.", "The learned potential slightly favours polar forms. Of the first 135 cells that were searched again from another seed, two ended lower, by 1 and 4 meV per formula unit. "], "static_permittivity_along_a_b_c": {"r²SCAN+rVV10": [35.7, 31.2, 36.8], "PBEsol": [38.4, 33.3, 41.0], "LDA": [33.2, 29.7, 36.0]}, "mean_static_permittivity": {"r²SCAN+rVV10": 34.6, "PBEsol": 37.5, "LDA": 33.0}, "principal_static_permittivities": {"r²SCAN+rVV10": [30.3, 35.8, 37.6], "PBEsol": [32.6, 38.4, 41.5], "LDA": [29.1, 33.3, 36.5]}, "optical_permittivity_along_a_b_c": {"PBEsol on the r²SCAN+rVV10 structure": [4.65, 4.65, 4.63], "PBEsol": [4.65, 4.66, 4.62], "LDA": [4.65, 4.66, 4.62]}, "along c (the most polarisable axis in PBEsol)": {"static_permittivity's_numerical_range": {"r²SCAN+rVV10": [35.7, 38.1], "PBEsol": [39.5, 42.7], "LDA": [34.9, 37.3]}, "permittivity_between_fields_of_±1_MV_per_cm": {"r²SCAN+rVV10": 36.8, "PBEsol": 41.1, "LDA": 35.8}, "polarisation_gained_in_each_field_uC_per_cm2": {"r²SCAN+rVV10": [3.17, 3.17], "PBEsol": [3.55, 3.55], "LDA": [3.08, 3.08]}, "energy_stored_in_each_field_J_per_cm3": {"r²SCAN+rVV10": [1.57, 1.57], "PBEsol": [1.79, 1.79], "LDA": [1.53, 1.53]}}, "soft_mode_along_a_b_c_per_cm": {"r²SCAN+rVV10": [97, 205, 116], "PBEsol": [95, 149, 111], "LDA": [153, 156, 211]}, "its_share_of_the_ions'_permittivity": {"r²SCAN+rVV10": [0.1, 0.18, 0.1], "PBEsol": [0.12, 0.12, 0.14], "LDA": [0.15, 0.15, 0.16]}, "the_cell's_lowest_and_highest_optical_vibration_per_cm": {"PBEsol": [66, 789]}, "gap_eV": {"r²SCAN+rVV10": 3.62, "PBEsol": 3.14, "LDA": 3.09, "HSE06": 4.65, "dielectric-dependent hybrid": 5.09}, "dielectric-dependent_hybrid's_share_of_exact_exchange": 0.215, "space_group": {"r²SCAN+rVV10": "P-1", "PBEsol": "P-1", "LDA": "P-1"}, "a_b_c_A": {"r²SCAN+rVV10": [4.089, 4.1, 4.081], "PBEsol": [4.081, 4.093, 4.07], "LDA": [4.047, 4.058, 4.034]}, "angles_deg": {"r²SCAN+rVV10": [90.0, 90.0, 90.4], "PBEsol": [90.0, 89.9, 90.5], "LDA": [90.0, 89.9, 90.6]}, "volume_per_formula_unit_A3": {"r²SCAN+rVV10": 68.41, "PBEsol": 67.99, "LDA": 66.25}, "mean_polar_shift_of_Zr_along_a_b_c_A": {"r²SCAN+rVV10": [0.0, 0.0, 0.0], "PBEsol": [0.0, 0.0, 0.0], "LDA": [0.0, 0.0, 0.0]}, "mean_angle_at_the_anions_that_join_octahedra_deg": {"r²SCAN+rVV10": 156.1, "PBEsol": 155.3, "LDA": 154.5}, "what_explains_them_in_r²SCAN+rVV10": {"by_element": {"Sr": {"mean_bond_A": 2.672, "shortest_bond_A": 2.476, "coordination": 7.9, "largest_shift_A": 0.22, "mean_PBEsol_born_charge_along_a_b_c_e": [2.51, 2.54, 2.46]}, "Zr": {"mean_bond_A": 2.094, "shortest_bond_A": 2.056, "coordination": 6.0, "largest_shift_A": 0.0, "mean_PBEsol_born_charge_along_a_b_c_e": [5.88, 5.92, 5.89]}, "Ta": {"mean_bond_A": 1.996, "shortest_bond_A": 1.964, "coordination": 6.0, "largest_shift_A": 0.0, "mean_PBEsol_born_charge_along_a_b_c_e": [7.08, 6.55, 7.15]}, "In": {"mean_bond_A": 2.147, "shortest_bond_A": 2.118, "coordination": 5.9, "largest_shift_A": 0.0, "mean_PBEsol_born_charge_along_a_b_c_e": [3.77, 3.94, 3.74]}, "O": {"largest_shift_A": 0.46, "mean_PBEsol_born_charge_along_a_b_c_e": [-2.76, -2.77, -2.75]}}, "framework's_bonds": {"ideal": 48, "lost": 0, "new": 0}, "valence_edge": {"over_the_mean_potential_at_the_oxygen_cores_eV": 121.89, "elements'_shares": {"O": 0.86, "In": 0.1}}, "conduction_edge": {"over_the_mean_potential_at_the_oxygen_cores_eV": 125.5, "elements'_shares": {"Zr": 0.48, "Ta": 0.4, "O": 0.08}}}, "changes": {"from": "perovskite SrZrO₃, stress-free", "1000 over the mean static permittivity": {"r²SCAN+rVV10": -0.2, "PBEsol": -0.2, "LDA": -0.2, "methods_agree_on_the_sign": "too close to tell"}, "the permittivity between fields of ±1 MV/cm along the most polarisable axis": {"r²SCAN+rVV10": 0.9, "PBEsol": 1.7, "LDA": 0.7, "methods_agree_on_the_sign": "too close to tell"}, "the gap, in eV": {"r²SCAN+rVV10": -0.68, "PBEsol": -0.62, "LDA": -0.71, "HSE06": -0.7, "dielectric-dependent hybrid": -0.68, "methods_agree_on_the_sign": "yes"}}, "r²SCAN+rVV10_structure": {"cell_A": [[8.178, -0.027, 0.003], [-0.027, 8.2, -0.001], [0.003, -0.001, 8.162]], "fractional_positions": {"Sr": "0.0213 0.9848 0.9969; 0.9835 0.0093 0.5013; 0.0133 0.4882 0.9984; 0.9896 0.5229 0.5021; 0.5104 0.9771 0.9979; 0.4867 0.0118 0.5016; 0.5165 0.4907 0.9987; 0.4787 0.5152 0.5031", "Zr": "0.2500 0.2500 0.2500; 0.2500 0.7500 0.2500; 0.7500 0.2500 0.2500; 0.7500 0.2500 0.7500; 0.7500 0.7500 0.2500; 0.7500 0.7500 0.7500", "Ta": "0.2500 0.2500 0.7500", "In": "0.2500 0.7500 0.7500", "O": "0.2750 0.2911 0.9919; 0.0011 0.2107 0.2124; 0.2885 0.0023 0.2150; 0.2250 0.2089 0.5081; 0.0080 0.2168 0.7840; 0.2846 0.0160 0.7863; 0.2020 0.7255 0.0039; 0.9995 0.7868 0.2911; 0.2115 0.4977 0.2850; 0.2980 0.7745 0.4961; 0.9961 0.7837 0.7083; 0.2154 0.4840 0.7137; 0.7047 0.2191 0.9989; 0.4989 0.2893 0.2876; 0.7125 0.0004 0.2914; 0.7953 0.2809 0.5011; 0.4920 0.2832 0.7160; 0.7165 0.0021 0.7093; 0.7803 0.7979 0.0006; 0.5005 0.7132 0.2089; 0.7875 0.4996 0.2086; 0.7197 0.7021 0.4994; 0.5039 0.7163 0.7917; 0.7835 0.4979 0.7907"}}, "run_times": ["a search with the learned potential PET-MAD (40 atoms): 224 s on 16 vCPUs (AMD EPYC).", "PBEsol relaxation in VASP, 4 runs (40 atoms): 364 to 709 s each on 32 vCPUs (AMD EPYC).", "PBEsol forces on displaced atoms in VASP, 8 runs (40 atoms): 1,141 to 2,380 s each on 32 vCPUs (AMD EPYC, Intel Xeon).", "r²SCAN+rVV10 relaxation in VASP (40 atoms): 1,386 s on 32 vCPUs (AMD EPYC).", "PBEsol permittivity and Born charges by perturbation theory in VASP, 2 runs (40 atoms): 3,826 to 5,694 s each on 32 vCPUs (AMD EPYC).", "r²SCAN+rVV10 forces on displaced atoms in VASP, 8 runs (40 atoms): 648 to 1,231 s each on 32 vCPUs (AMD EPYC, Intel Xeon).", "LDA relaxation in VASP (40 atoms): 726 s on 32 vCPUs (AMD EPYC).", "LDA forces on displaced atoms in VASP, 7 runs (40 atoms): 406 to 1,377 s each on 32 vCPUs (AMD EPYC, Intel Xeon).", "r²SCAN+rVV10 relaxation under constant forces in VASP (40 atoms): 1,256 s on 32 vCPUs (AMD EPYC).", "r²SCAN+rVV10 levels on a fine mesh in VASP (40 atoms): 729 s on 32 vCPUs (AMD EPYC).", "PBEsol relaxation under constant forces in VASP (40 atoms): 429 s on 32 vCPUs (AMD EPYC).", "PBEsol levels on a fine mesh in VASP, 2 runs (40 atoms): 578 to 935 s each on 32 vCPUs (AMD EPYC, Intel Xeon).", "LDA permittivity and Born charges by perturbation theory in VASP (40 atoms): 3,222 s on 32 vCPUs (AMD EPYC).", "LDA relaxation under constant forces in VASP (40 atoms): 466 s on 32 vCPUs (AMD EPYC).", "LDA levels on a fine mesh in VASP (40 atoms): 638 s on 32 vCPUs (AMD EPYC).", "HSE06 single point in VASP (40 atoms): 3,543 s on 32 vCPUs (AMD EPYC).", "dielectric-dependent hybrid single point in VASP (40 atoms): 2,026 s on 32 vCPUs (Intel Xeon)."]}